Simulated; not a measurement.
{"property": "formation energy and charge levels of a defect in a 2D semiconductor or insulator", "host": "monolayer MoTe₂ (2H)", "formula": "MoTe2", "defect": "Pd on a site of Mo beside O on a site of Te", "symbol": "Pd_Mo–O_Te", "series": ["Atoms on a site of Mo, beside O on a site of Te, in monolayer MoTe₂, with what is put in changing", "Monolayers with Pd on the site of a cation beside O on the site of an anion, with the host changing"], "method": "Plane-wave PAW DFT in our DFT code, on a free-standing monolayer that repeats only in its plane, with no symmetry and no vibrations. r²SCAN+rVV10 made 81 rough relaxations in a cell of 36 sites at one k-point, from different sites, remade bonds, random moves and net spins, and from the lowest neutral shapes among 120 relaxations in a learned potential. The search had no starts from the learned potential PET-MAD. In 3,051 other cases its starts gave a neutral form over 0.1 eV (4% of a typical gap) below the other first starts' in 1.0%, and such a form of another defect in 2.4%. That test covered only neutral states. r²SCAN+rVV10 relaxed the lowest few at each charge in the main cell of 108 sites at Γ, and HSE06, which has no dispersion here, relaxed the lowest few of those, and each charge's shape at the next. r²SCAN+rVV10 also tried HSE06's lowest. rev-vdW-DF2 relaxed only r²SCAN+rVV10's lowest, or failing that HSE06's. Each of these three functionals has its own lattice, which is held. Forces were brought under 0.025 eV/Å. The charges from −2 to +2 were tried. The screened hybrid is a single point on HSE06's structure. It is r²SCAN with a share of exact exchange that follows the sheet's calculated screening, from 5% at short range to 100% at long range. Spin–orbit coupling is only in the values that name it, which are single points with any moment along the normal. Each listed charge's lowest state in the main cell was tested by our DFT code's search for lower electronic states. A charged cell is corrected to a lone defect by our own form of the dielectric-slab correction (after Komsa and others, Phys. Rev. X 4, 031044), with r²SCAN+rVV10's static polarisabilities and the far atoms' potentials.", "lab_check_and_known_error": "This kind missed its lab check for levels, sites and ionisation energies, and passed it for the type of doping. The levels were measured by tunnelling in Mo and W dichalcogenides on substrates, while these sheets are free, and are themselves uncertain by 0.1 to 0.35 eV. With spin–orbit shifts added, HSE06's one-electron levels missed 21 measured depths by 0.30 eV on average (14% of the gap, against a mark of 10%), mostly by being shallower, and ordered 87% of clearly different pairs rightly. Its charge transition levels missed 12 by 0.29 eV (15%), the screened hybrid's by 0.27 (14%), and both ordered only 55% rightly. HSE06 had the measured type of doping in 24 of 26 cases, and the site, shape or spin in 10 of 14, some of them measured on thicker crystals, and two hosts' ionisation energies missed by 3% on average. Before doubtful measurements were set aside those were 25 of 29, 10 of 15 and, for three hosts, 6%. No formation energy was checked against a measurement. In r²SCAN+rVV10, and mostly in Mo and W dichalcogenides, a cell about twice as large moved formation energies and levels by 0.02 eV on average (under 1% of the mean energy or gap), though a shallow carrier's can move by 0.2. In that functional VASP repeated 49 formation energies to 0.02 eV on average (0.7% of their mean size), and 99 levels to under 0.01 eV (0.3% of the gap). In 59 cases from across this kind, a search with three times the starts found an HSE06 state that was over 0.1 eV lower (4% of a typical gap) at 10 of 195 charges, by up to 0.85 eV, though at none in a Mo or W dichalcogenide.", "definitions": "A defect counts as named while its guests stay near their sites and no other atom leaves its own by most of a bond. Other defects of the same atoms, such as swaps, weren't searched in full. Charge transition levels are thermodynamic, between the lowest shapes and spins found at each charge, and include the weakly screened energy of charging a sheet in vacuum. Of the band gaps, only the screened hybrid's and G₀W₀'s have that energy too, so a level just beyond another method's edge (a negative depth) can be inside a free sheet's gap. The screened hybrid's depths can be a few tenths of an eV too large, as its gap is mostly wider than G₀W₀'s and lacks spin–orbit coupling. A substrate or a dielectric would narrow the gap, and make donors and acceptors shallower. A carrier spreads over the cell if its mean weight on the outer half of the atoms is over 60% of that on all. A charge that is only such a carrier isn't counted, and a method that doesn't hold a charge has no value for its levels. A defect that is positive at mid-gap acts as a donor, and one that is negative as an acceptor, while a neutral one may still be a deep trap. There two charges are given where a level lies within 0.1 eV, and a neutral defect's spread carrier counts as given up. The screening length is 2π times the in-plane polarisability. One-electron levels are Kohn–Sham eigenvalues above that method's valence band, aligned by the far atoms with no charge correction. They're among the ten bands on either side of the last filled one, less those that spread over the cell. Without spin or spin–orbit coupling each holds two electrons. HSE06's solid reservoirs have r²SCAN+rVV10's cells, which are scaled to its own minimum unless they hold layers, chains or molecules. In a limit that is rich in one of the host's elements, the monolayer sets the other's, and no further compound is considered. A method in which the monolayer is unstable against its elements has no such limits. Heights count from the bent sheet, and nearest atoms are in Å from the defect's middle, with z along the normal. Moments are Hirshfeld's. A small v is a vacancy.", "notes": ["HSE06 suits metals poorly, so its formation energies that rest on metallic Pd are less sure, though the levels don't rest on that. In HSE06, r²SCAN+rVV10 and rev-vdW-DF2 that metal has a cohesion of about 3.0, 4.4 and 4.0 eV an atom.", "Pd_Mo–O_Te(0) has another spin within 0.05 eV in HSE06, so its spin is undecided.", "Pd_Mo–O_Te(-1) has opposed moments in HSE06, which favours them, so it may be a broken-symmetry stand-in for the true spin state. Its largest moment is 0.8 μB there, and 0.8 in r²SCAN+rVV10.", "Pd_Mo–O_Te(-1) ended with other moments in rev-vdW-DF2 than it started with.", "Pd_Mo–O_Te(-2) is counted, in r²SCAN+rVV10 and the runs that start from it, with a net spin of 0 μB and another shape. There: One Pd lies 0.84 Å sideways from a site of Mo, with 4 Te at 2.58 Å and 2 Mo at 2.97 Å. From it, that site's other neighbours are 1 Te at 3.84 Å. One O lies 0.99 Å inwards and 0.33 Å sideways from a site of Te, with 2 Mo at 1.93 Å. The two sites are 2.71 Å apart. Of the host's atoms, these have drawn together: Mo–Mo from 3.54 to 3.08 Å. The Pd and the O are 3.30 Å apart.", "Pd_Mo–O_Te(-2) has another spin within 0.05 eV in HSE06, so its spin is undecided.", "In HSE06 the level to the charge +2 lies well inside the valence band, and isn't listed."], "host_values": {"lattice_constants_Å": {"HSE06": [3.512], "r²SCAN+rVV10": [3.54], "rev-vdW-DF2": [3.538]}, "bonds_in_HSE06_Å": {"Mo–Te": [2.7]}, "band_gap_eV": {"HSE06": 1.57, "screened hybrid": 1.9, "r²SCAN+rVV10": 1.17, "rev-vdW-DF2": 1.11, "r²SCAN+rVV10 with spin–orbit coupling": 1.04, "G₀W₀ from r²SCAN, on HSE06's structure": 1.67}, "valence_band_from_the_vacuum_eV": {"HSE06": -5.22, "screened hybrid": -5.4, "r²SCAN+rVV10": -5.08, "rev-vdW-DF2": -5.08, "r²SCAN+rVV10 with spin–orbit coupling": -4.95}, "static_screening_length_in_r²SCAN+rVV10_Å": 67.6, "carriers_trapped_by_the_perfect_sheet": {"about": "In the same cells and methods, the sheet with no defect was searched for a pair of holes or of electrons that traps itself, from joined atoms and broken bonds, and in HSE06 for a single carrier, from a few distortions. A positive depth means that they are lower trapped than in the band, and a negative one that the state is metastable. No barrier to trapping was calculated, and none of this was checked against a measurement.", "states": [{"carriers": "an electron", "structure_in_HSE06": "No bond is made or broken. The largest moment is 0.78 μB, on Mo.", "transition": "(0/-1)", "below_the_conduction_band_eV": {"HSE06": -0.06, "screened hybrid": 0.02}}, {"carriers": "two electrons", "structure_in_HSE06": "No bond is made or broken. The largest moment is 0.80 μB, on Mo.", "transition": "(0/-2)", "below_the_conduction_band_eV": {"HSE06": -0.33, "screened hybrid": -0.24}}]}, "formation_energy_eV_per_formula_unit": {"HSE06": -1.0, "r²SCAN+rVV10": -0.66, "rev-vdW-DF2": -0.53}}, "formation_energy_when_neutral_eV": {"from fcc Pd, O₂ gas, bcc Mo and solid Te (P3_121)": {"HSE06": 0.49, "r²SCAN+rVV10": 0.16, "rev-vdW-DF2": 0.1}, "on the two limits": "They are lower bounds, since a guest's own compounds with the host's elements may form first, which can raise them by several eV.", "Mo-rich, with Pd from fcc Pd and O from O₂ gas": {"HSE06": -0.01, "r²SCAN+rVV10": -0.17, "rev-vdW-DF2": -0.16}, "Te-rich, with Pd from fcc Pd and O from O₂ gas": {"HSE06": -0.51, "r²SCAN+rVV10": -0.5, "rev-vdW-DF2": -0.43}}, "energy_to_part_it_into_its_two_neutral_defects_eV": {"HSE06": -0.04, "r²SCAN+rVV10": 0.08, "rev-vdW-DF2": 0.08}, "charge_with_the_Fermi_level_at_mid_gap": {"HSE06": "0 or -1", "screened hybrid": "0", "r²SCAN+rVV10": "0", "rev-vdW-DF2": "0"}, "charges_stable_within_the_gap": {"HSE06": [1, 0, -1], "screened hybrid": [1, 0, -1]}, "charge_transition_levels": [{"transition": "(+1/0)", "from_the_vacuum_eV": {"HSE06": -4.98, "screened hybrid": -4.91, "r²SCAN+rVV10": -4.97, "rev-vdW-DF2": -4.9, "r²SCAN+rVV10 with spin–orbit coupling": -4.94}, "above_the_valence_band_eV": {"HSE06": 0.24, "screened hybrid": 0.49, "r²SCAN+rVV10": 0.11, "rev-vdW-DF2": 0.18, "r²SCAN+rVV10 with spin–orbit coupling": 0.01}, "below_the_conduction_band_eV": {"HSE06": 1.33, "screened hybrid": 1.41, "r²SCAN+rVV10": 1.06, "rev-vdW-DF2": 0.93, "r²SCAN+rVV10 with spin–orbit coupling": 1.03}}, {"transition": "(0/-1)", "from_the_vacuum_eV": {"HSE06": -4.34, "screened hybrid": -4.27, "r²SCAN+rVV10": -4.26, "rev-vdW-DF2": -4.33, "r²SCAN+rVV10 with spin–orbit coupling": -4.24}, "above_the_valence_band_eV": {"HSE06": 0.87, "screened hybrid": 1.13, "r²SCAN+rVV10": 0.81, "rev-vdW-DF2": 0.75, "r²SCAN+rVV10 with spin–orbit coupling": 0.7}, "below_the_conduction_band_eV": {"HSE06": 0.7, "screened hybrid": 0.77, "r²SCAN+rVV10": 0.36, "rev-vdW-DF2": 0.36, "r²SCAN+rVV10 with spin–orbit coupling": 0.33}}, {"transition": "(-1/-2)", "from_the_vacuum_eV": {"HSE06": -3.5, "screened hybrid": -3.41, "r²SCAN+rVV10": -3.52, "rev-vdW-DF2": -3.58, "r²SCAN+rVV10 with spin–orbit coupling": -3.51}, "above_the_valence_band_eV": {"HSE06": 1.71, "screened hybrid": 1.99, "r²SCAN+rVV10": 1.56, "rev-vdW-DF2": 1.5, "r²SCAN+rVV10 with spin–orbit coupling": 1.44}, "below_the_conduction_band_eV": {"HSE06": -0.14, "screened hybrid": -0.08, "r²SCAN+rVV10": -0.38, "rev-vdW-DF2": -0.39, "r²SCAN+rVV10 with spin–orbit coupling": -0.4}, "notes_on_the_results": {"caution": ["In HSE06 and the screened hybrid the perfect sheet's own level for trapped electrons is deeper than this one or within 0.2 eV of it, so in this step the defect holds them little better, if at all. At the charge -2, r²SCAN+rVV10 has another shape or spin than HSE06, and rev-vdW-DF2 starts from that."]}}], "agreement_of_the_methods": "HSE06, r²SCAN+rVV10 and rev-vdW-DF2 agree on the sign of the formation energy from the elements, and span 0.39 eV, or 80% of the largest. HSE06, screened hybrid, r²SCAN+rVV10 and rev-vdW-DF2 agree on its charge at mid-gap, though a level lies close to there. From the vacuum, the 4 functionals' (+1/0) levels span 0.08 eV, or 5% of HSE06's gap. From the vacuum, the 4 functionals' (0/-1) levels span 0.08 eV, or 5% of HSE06's gap. From the vacuum, the 4 functionals' (-1/-2) levels span 0.17 eV, or 11% of HSE06's gap.", "states": [{"charge": 1, "method": "HSE06", "net_spin_μB": 1, "structure": "One Pd lies 0.27 Å along the normal and 0.48 Å sideways from a site of Mo, with 5 Te at 2.57, 2.60, 2.64, 2.67 and 2.82 Å and 3 Mo at 3.13, 3.23 and 3.44 Å. One O lies 0.78 Å inwards and 0.44 Å sideways from a site of Te, with 2 Mo at 1.88 and 1.99 Å. The two sites are 2.70 Å apart. Of the host's atoms, these have drawn together: Mo–Mo from 3.51 to 3.09 Å. The Pd and the O are 3.21 Å apart.", "largest_moments_μB": ["Mo 0.64", "Mo 0.41", "Mo -0.15", "Mo 0.12", "Mo -0.11", "Mo 0.08", "Mo -0.05"], "Bader_charges_e": ["Pd -0.26", "O -1.04"], "one_electron_levels_in_the_gap_eV": {"HSE06": ["0.90: up, empty, 62% on Mo, 30% on Te", "1.03: up, empty, 48% on Mo, 40% on Te, 10% on Pd", "1.31: up, empty, 64% on Mo, 31% on Te, 5% on Pd", "1.54: up, empty, 49% on Te, 39% on Mo, 12% on Pd", "0.94: down, empty, 62% on Mo, 30% on Te, 5% on Pd", "1.04: down, empty, 52% on Mo, 39% on Te, 8% on Pd", "1.18: down, empty, 58% on Mo, 32% on Te, 7% on Pd", "1.49: down, empty, 48% on Mo, 41% on Te, 10% on Pd"], "r²SCAN+rVV10 with spin–orbit coupling": ["0.43 (×2): empty", "0.58 (×2): empty", "0.68: empty", "0.83: empty", "0.96: empty", "1.02: empty"]}, "charge_correction_eV": 0.64, "nearest_atoms": ["Pd -0.08 -1.46 -0.34", "O 0.08 1.46 0.98", "Mo -1.40 2.11 0.04", "Mo 1.68 2.10 -0.01", "Te 1.71 -1.91 1.58", "Te -1.93 -2.16 -1.99", "Te 1.92 -2.05 -1.90", "Te -1.70 -2.03 1.66", "Te 0.10 0.87 -1.91", "Mo -1.76 -4.09 -0.11", "Mo 1.82 -4.06 -0.11", "Te 1.79 4.09 1.81", "Te -1.67 4.10 1.84", "Te -3.30 1.03 1.72", "Te 3.48 1.06 1.76", "Mo -3.49 -1.08 -0.04", "Mo 3.63 -0.96 -0.06", "Mo 0.05 5.09 0.00", "Te 0.04 -5.10 -1.87", "Te 0.04 -5.04 1.69"]}, {"charge": 0, "method": "HSE06", "net_spin_μB": 2, "structure": "One Pd lies 0.27 Å along the normal and 0.53 Å sideways from a site of Mo, with 5 Te at 2.58 (×2), 2.63 (×2) and 2.85 Å and 2 Mo at 3.10 and 3.17 Å. One O lies 0.79 Å inwards and 0.45 Å sideways from a site of Te, with 2 Mo at 1.89 and 1.96 Å. The two sites are 2.71 Å apart. Of the host's atoms, these have drawn together: Mo–Mo from 3.51 to 3.08 Å. The Pd and the O are 3.28 Å apart.", "largest_moments_μB": ["Mo 0.90", "Mo 0.68", "Mo 0.40", "Mo 0.22", "Mo -0.13", "Mo -0.11", "Mo -0.10"], "Bader_charges_e": ["Pd -0.25", "O -1.05"], "one_electron_levels_in_the_gap_eV": {"HSE06": ["0.10 (×2): up, filled, 65% on Mo, 30% on Te", "1.06: up, empty, 55% on Mo, 32% on Te, 7% on Pd, 6% on O", "1.21: up, empty, 64% on Mo, 31% on Te", "1.10: down, empty, 56% on Mo, 36% on Te, 7% on Pd", "1.24: down, empty, 52% on Mo, 38% on Te, 9% on Pd", "1.40: down, empty, 69% on Mo, 25% on Te"], "r²SCAN+rVV10 with spin–orbit coupling": ["0.04: filled", "0.15: filled", "0.65 (×2): empty", "0.72: empty", "0.76: empty", "0.87: empty"]}, "nearest_atoms": ["Pd -0.04 -1.50 -0.35", "O 0.04 1.50 0.97", "Mo 1.53 2.20 0.02", "Mo -1.55 2.11 0.00", "Te 1.73 -1.90 1.56", "Te -1.95 -2.10 -1.98", "Te -1.73 -1.97 1.61", "Te 1.96 -2.03 -1.90", "Te 0.02 0.89 -1.90", "Mo -1.80 -4.05 -0.13", "Mo 1.84 -4.04 -0.11", "Te -1.70 4.11 1.81", "Te 1.76 4.15 1.85", "Te 3.40 1.08 1.71", "Te -3.38 1.04 1.74", "Mo -3.56 -1.00 -0.07", "Mo 3.72 -1.03 -0.05", "Mo 0.05 5.13 0.00", "Te 0.03 -5.05 -1.88", "Te 0.02 -4.99 1.67", "Te -1.72 4.10 -1.79"], "next_states_found": [{"higher_by_eV": {"HSE06": 0.01}, "net_spin_μB": 0, "structure": "One Pd lies 0.27 Å along the normal and 0.54 Å sideways from a site of Mo, with 5 Te at 2.58 (×2), 2.63 (×2) and 2.84 Å and 2 Mo at 3.09 and 3.17 Å. One O lies 0.79 Å inwards and 0.45 Å sideways from a site of Te, with 2 Mo at 1.89 and 1.96 Å. The two sites are 2.71 Å apart. Of the host's atoms, these have drawn together: Mo–Mo from 3.51 to 3.08 Å. The Pd and the O are 3.30 Å apart. Its moments are opposed (a broken-symmetry state), so this isn't a true gap between multiplets."}, {"higher_by_eV": {"HSE06": 0.15}, "net_spin_μB": 0, "structure": "One Pd lies 0.28 Å along the normal and 0.56 Å sideways from a site of Mo, with 5 Te at 2.57, 2.62 (×2), 2.65 and 2.83 Å and 3 Mo at 3.06, 3.22 and 3.37 Å. One O lies 0.81 Å inwards and 0.40 Å sideways from a site of Te, with 2 Mo at 1.86 and 2.00 Å. The two sites are 2.71 Å apart. Of the host's atoms, these have drawn together: Mo–Mo from 3.51 to 3.12 Å. The Pd and the O are 3.23 Å apart."}]}, {"charge": -1, "method": "HSE06", "net_spin_μB": 1, "structure": "One Pd lies 0.27 Å along the normal and 0.62 Å sideways from a site of Mo, with 5 Te at 2.59 (×2), 2.61 (×2) and 2.86 Å and 2 Mo at 3.09 Å. One O lies 0.79 Å inwards and 0.46 Å sideways from a site of Te, with 2 Mo at 1.92 Å. The two sites are 2.70 Å apart. Of the host's atoms, these have drawn together: Mo–Mo from 3.51 to 3.08 Å. The Pd and the O are 3.37 Å apart.", "largest_moments_μB": ["Mo 0.85", "Mo 0.85", "Mo -0.52", "Mo -0.50", "Mo 0.19", "Mo -0.08", "Mo -0.08"], "Bader_charges_e": ["Pd -0.24", "O -1.04"], "one_electron_levels_in_the_gap_eV": {"HSE06": ["0.13: up, filled, 60% on Mo, 34% on Te", "0.29: up, filled, 60% on Mo, 35% on Te", "1.31: up, empty, 47% on Mo, 41% on Te, 10% on Pd", "0.07: down, filled, 59% on Mo, 35% on Te", "0.19: down, filled, 70% on Mo, 27% on Te", "1.15: down, empty, 55% on Mo, 31% on Te, 7% on O, 7% on Pd", "1.41: down, empty, 57% on Mo, 36% on Te, 5% on Pd"], "r²SCAN+rVV10 with spin–orbit coupling": ["0.13: filled", "0.26 (×2): filled", "0.72: empty", "0.85: empty", "0.93: empty"]}, "charge_correction_eV": 0.65, "nearest_atoms": ["Pd 0.00 -1.55 -0.36", "O 0.00 1.55 0.97", "Mo 1.54 2.20 0.03", "Mo -1.54 2.20 0.03", "Te 1.75 -1.88 1.56", "Te -1.75 -1.88 1.55", "Te 1.99 -2.02 -1.94", "Te -1.99 -2.02 -1.94", "Te 0.00 0.88 -1.86", "Mo 1.86 -4.01 -0.13", "Mo -1.86 -4.01 -0.13", "Te 1.73 4.18 1.84", "Te -1.73 4.18 1.84", "Te 3.40 1.11 1.72", "Te -3.40 1.10 1.72", "Mo 3.71 -0.98 -0.06", "Mo -3.71 -0.98 -0.07", "Te 0.00 -4.99 -1.87", "Mo 0.00 5.19 0.01", "Te 0.00 -4.92 1.65", "Te 1.74 4.15 -1.79", "Te -1.74 4.15 -1.79"], "next_states_found": [{"higher_by_eV": {"HSE06": 0.08}, "net_spin_μB": 3, "structure": "One Pd lies 0.28 Å along the normal and 0.57 Å sideways from a site of Mo, with 5 Te at 2.59 (×2), 2.61 (×2) and 2.83 Å and 2 Mo at 3.11 Å. One O lies 0.77 Å inwards and 0.52 Å sideways from a site of Te, with 2 Mo at 1.92 Å. The two sites are 2.71 Å apart. Of the host's atoms, these have drawn together: Mo–Mo from 3.51 to 3.07 Å. The Pd and the O are 3.40 Å apart."}]}, {"charge": -2, "method": "HSE06", "net_spin_μB": 4, "structure": "One Pd lies 0.25 Å along the normal and 0.64 Å sideways from a site of Mo, with 5 Te at 2.58 (×2), 2.60 (×2) and 2.82 Å and 2 Mo at 3.08 Å. One O lies 0.72 Å inwards and 0.55 Å sideways from a site of Te, with 2 Mo at 1.94 Å. The two sites are 2.70 Å apart. Of the host's atoms, these have drawn together: Mo–Mo from 3.51 to 3.02 Å. The Pd and the O are 3.50 Å apart.", "largest_moments_μB": ["Mo 0.93", "Mo 0.93", "Mo 0.91", "Mo 0.90", "Mo 0.22", "Mo 0.21", "Mo -0.19"], "Bader_charges_e": ["Pd -0.26", "O -1.06"], "one_electron_levels_in_the_gap_eV": {"HSE06": ["0.10: up, filled, 61% on Mo, 32% on Te, 5% on O", "0.40: up, filled, 65% on Mo, 32% on Te", "0.62: up, filled, 52% on Mo, 34% on Te, 9% on O, 5% on Pd", "0.03: down, filled, 63% on Mo, 35% on Te", "0.10: down, filled, 56% on Mo, 34% on Te, 9% on O", "0.15: down, filled, 51% on Mo, 41% on Te, 5% on Pd", "1.45: down, empty, 49% on Mo, 42% on Te, 9% on Pd"], "r²SCAN+rVV10 with spin–orbit coupling": ["0.04: filled", "0.09: filled", "0.25: filled", "0.31: filled", "0.41: filled", "0.48: filled", "0.90: empty", "0.96: empty"]}, "charge_correction_eV": 2.61, "nearest_atoms": ["Pd 0.00 -1.61 -0.33", "O 0.00 1.61 1.05", "Mo 1.51 2.27 0.04", "Mo -1.51 2.27 0.04", "Te 0.00 0.81 -1.78", "Te 1.76 -1.93 1.56", "Te -1.76 -1.93 1.56", "Te 1.98 -2.05 -1.93", "Te -1.98 -2.05 -1.93", "Mo 1.85 -4.07 -0.13", "Mo -1.85 -4.06 -0.13", "Te -1.73 4.20 1.87", "Te 1.73 4.20 1.87", "Te 3.36 1.04 1.70", "Te -3.36 1.04 1.70", "Mo 0.00 5.20 0.01", "Mo 3.74 -1.06 -0.07", "Mo -3.74 -1.06 -0.07", "Te 0.00 -5.03 -1.87", "Te 0.00 -4.97 1.65"], "next_states_found": [{"higher_by_eV": {"HSE06": 0.02}, "net_spin_μB": 2, "structure": "One Pd lies 0.27 Å along the normal and 0.64 Å sideways from a site of Mo, with 5 Te at 2.58 (×2), 2.61 (×2) and 2.81 Å and 2 Mo at 3.08 Å. One O lies 0.75 Å inwards and 0.48 Å sideways from a site of Te, with 2 Mo at 1.94 Å. The two sites are 2.70 Å apart. Of the host's atoms, these have drawn together: Mo–Mo from 3.51 to 3.04 Å. The Pd and the O are 3.44 Å apart. Its moments are opposed (a broken-symmetry state), so this isn't a true gap between multiplets."}, {"higher_by_eV": {"HSE06": 0.09}, "net_spin_μB": 2, "structure": "One Pd lies 0.87 Å sideways from a site of Mo, with 4 Te at 2.57 Å and 2 Mo at 2.98 Å. From it, that site's other neighbours are 1 Te at 3.86 Å. One O lies 0.99 Å inwards and 0.35 Å sideways from a site of Te, with 2 Mo at 1.92 Å. The two sites are 2.71 Å apart. Of the host's atoms, these have drawn together: Mo–Mo from 3.51 to 3.04 Å. The Pd and the O are 3.32 Å apart. Its moments are opposed (a broken-symmetry state), so this isn't a true gap between multiplets."}]}], "lowest_neutral_shapes_of_the_search": [{"method": "r²SCAN+rVV10, roughly, in the small cell", "above_the_lowest_eV": 0.0, "net_spin_μB": 0, "structure": "One Pd lies 0.25 Å along the normal and 0.54 Å sideways from a site of Mo, with 5 Te at 2.59, 2.62 (×2), 2.66 and 2.83 Å and 3 Mo at 3.07, 3.32 and 3.39 Å. One O lies 0.79 Å inwards and 0.43 Å sideways from a site of Te, with 2 Mo at 1.91 and 1.98 Å. The two sites are 2.71 Å apart. Of the host's atoms, these have drawn together: Mo–Mo from 3.54 to 3.13 Å. The Pd and the O are 3.24 Å apart."}, {"method": "r²SCAN+rVV10, roughly, in the small cell", "above_the_lowest_eV": 0.08, "net_spin_μB": 2, "structure": "One Pd lies 0.24 Å along the normal and 0.53 Å sideways from a site of Mo, with 5 Te at 2.59 (×2), 2.64 (×2) and 2.89 Å and 2 Mo at 3.14 and 3.20 Å. One O lies 0.77 Å inwards and 0.43 Å sideways from a site of Te, with 2 Mo at 1.93 and 1.96 Å. The two sites are 2.71 Å apart. Of the host's atoms, these have drawn together: Mo–Mo from 3.54 to 3.10 Å. The Pd and the O are 3.27 Å apart."}], "run_times": ["r²SCAN+rVV10 single point in our DFT code (36 atoms): 14 s on 4 vCPUs (AMD EPYC).", "r²SCAN+rVV10 rough relaxations of the search, up to eight in turn, in our DFT code, 23 runs (36 atoms): 80 to 1,767 s each on 4 vCPUs (AMD EPYC 9755).", "relaxations with a learned potential, and not DFT (36 atoms): 12 s on one shared H100.", "r²SCAN+rVV10 single point in our DFT code, 7 runs (108 atoms): 46 to 391 s each on 16 vCPUs (AMD EPYC, AMD EPYC 9755).", "r²SCAN+rVV10 relaxation in our DFT code, 13 runs (108 atoms): 231 to 1,395 s each on 16 vCPUs (AMD EPYC 9755, Intel Xeon 6975P-C).", "HSE06 single point in our DFT code (108 atoms): 408 s on 16 vCPUs (AMD EPYC).", "HSE06 relaxation in our DFT code, 20 runs (108 atoms): 17 to 73 s each on one H100.", "HSE06 search for a lower electronic state in our DFT code, 6 runs (108 atoms): 81 to 133 s each on one H100.", "r²SCAN+rVV10 search for a lower electronic state in our DFT code, in which at least one calculation stopped for want of memory, 3 runs (108 atoms): 522 to 832 s each on 16 vCPUs (AMD EPYC 9755).", "r²SCAN+rVV10 search for a lower electronic state in our DFT code, 3 runs (108 atoms): 34 to 91 s each on one H100.", "screened hybrid single point in our DFT code (108 atoms): 43 s on one H200.", "screened hybrid single point with a search for a lower electronic state in our DFT code, 5 runs (108 atoms): 73 to 203 s each on one H100.", "rev-vdW-DF2 single point in our DFT code (108 atoms): 52 s on 16 vCPUs (AMD EPYC).", "rev-vdW-DF2 relaxation with a search for a lower electronic state in our DFT code, 5 runs (108 atoms): 226 to 979 s each on 16 vCPUs (AMD EPYC 9755).", "r²SCAN+rVV10 spin–orbit single point in our DFT code (108 atoms): 17 s on one H100.", "r²SCAN+rVV10 spin–orbit single point with a search for a lower electronic state in our DFT code, 5 runs (108 atoms): 32 to 94 s each on one H100.", "r²SCAN+rVV10 search for a lower electronic state in our DFT code, 4 runs (108 atoms): 1,150 to 1,596 s each on 16 vCPUs (AMD EPYC 9755)."]}